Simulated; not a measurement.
{"material": "amorphous Be₀.₈Si₀.₂O₁.₂ on monolayer WS₂", "family": "amorphous insulators on monolayer channels", "design": {"channel": "WS2", "host": "Be", "guest": "Si", "share": 0.2, "nitrogen": 0}, "what": "one periodic stack of amorphous Be₀.₈Si₀.₂O₁.₂ and monolayer WS₂, with two interfaces", "formula": "Be56W12H8O88S24Si14", "method": "A stack is periodic, with one perfect trigonal prismatic sheet of 12 formula units between the two faces of a film of the insulator. The film was melted and quenched alone by the learned potential PET-MAD, with every mass set to 25 u, and four hydrogens on each face, which extra anions balance (two H₂O in an oxide). Restraints kept it within 21 Å, the anions apart, and each hydrogen on an anion near its face. That potential, with D3's dispersion, laid the sheet on the film and set the stack's height. Then r²SCAN+rVV10 relaxed its atoms for up to about eight steps at Γ, and r²SCAN at one other k-point lined up the sheet and the film's middle by the potentials at their atoms. The insulator's edges are medians over 6 cells of the glass alone, which PET-MAD quenched and r²SCAN relaxed. They are from PBE0 with 1/ε∞ of exact exchange, in one snapshot of PET-MAD's zero-point and 300 K vibrations. The sheet is cut from the 2H crystal, as r²SCAN+rVV10 relaxes that. Its edges are the free sheet's in HSE06, each moved as spin–orbit coupling moves r²SCAN's. The code is our DFT code, but for the crystal, the spin–orbit shifts and the glass's ε∞, which are VASP's.", "check_against_measurements": {"summary": "This method failed its check, against 20 barriers for holes by photoemission on MoS₂ and WS₂ of one or more layers. A change of insulator was 1.31 eV off (root mean square), where 0.5 was allowed and predicting no change gives 1.28. The values were 1.0 eV off, and the worst, one each of TiO₂ and ZnO, 2.5 eV. Three changes of channel on silica were 0.95 eV off, against 0.57. Six conduction edges by internal photoemission were from 0.4 eV too low to 1.4 eV too high. These figures are from before hydrogen was tethered to the anions in the melt. The channel's gap, which the barrier for electrons subtracts, is unchecked, as are the density, the permittivity and the bonds.", "properties": {}}, "caveats": ["The barriers rest on the dipoles of the film's faces, which the potential and the assumed amount of hydrogen set, and the standard errors leave that out. The potential feels no long-range field, and nothing keeps a film unpolarised. So a stack's barriers are for the film's middle, between faces whose own can differ by 2 eV. An insulator that is grown on a sheet may meet it quite differently, and its screening of the sheet's gap isn't included.", "A stack has a gap if r²SCAN gives it over 0.3 eV at its one k-point. The others are averaged in, and the mean is unsound if they are the majority.", "By our own rule, a cell is partly crystallised if its cations' strongest Bragg peak is over half a perfect crystal's. Glassy ones have 0.15 to 0.4 of it, and some lie between.", "The hybrid's gaps of these glasses can miss those of real films by about 2 eV either way. Silica's is 9.9 eV against a measured 8.9 (Afanas'ev and Stesmans, 2000).", "The quick quench leaves defects in some films, such as molecules of water, or silicon with under four anions."], "this_stack": {"electron_barrier_ev": 2.723, "hole_barrier_ev": 3.542, "r2scan_gap_at_one_k_point_ev": 2.452}, "mean_of_all_stacks": {"electron_barrier_ev": 2.983, "hole_barrier_ev": 3.281, "percent_with_a_gap": 100.0}, "partly_crystallised": false, "strongest_bragg_peak_of_the_cations": 0.149, "closest_pair_across_without_hydrogen": {"atoms": "S–O", "angstrom": 3.11}, "hydrogens_on_no_anion": 0, "oxygens_with_two_or_more_hydrogens": 1, "silicons_with_under_four_anions": 0, "quench_ps": 14.7, "structure_from_learned_potential": {"lattice_angstrom": [[10.97, 0.0, 0.0], [-5.485, 9.5, 0.0], [0.0, 0.0, 24.541]], "sites_fractional": [["W", 0.1521, 0.6523, 0.0617], ["S", 0.8188, 0.3184, 0.9986], ["S", 0.8196, 0.3198, 0.1259], ["W", 0.3196, 0.9854, 0.0618], ["S", 0.9852, 0.6517, 0.9978], ["S", 0.9858, 0.6524, 0.1256], ["W", 0.1511, 0.1508, 0.0629], ["S", 0.8188, 0.8188, 0.998], ["S", 0.8185, 0.8182, 0.1256], ["W", 0.3196, 0.4871, 0.0625], ["S", 0.9863, 0.1517, 0.9993], ["S", 0.985, 0.152, 0.1263], ["W", 0.4856, 0.8183, 0.0621], ["S", 0.1526, 0.4848, 0.9984], ["S", 0.1523, 0.4863, 0.1257], ["W", 0.4873, 0.3193, 0.0627], ["S", 0.1526, 0.9859, 0.9984], ["S", 0.1517, 0.9836, 0.1249], ["W", 0.6523, 0.6517, 0.0619], ["S", 0.3185, 0.318, 0.0008], ["S", 0.3188, 0.3197, 0.1257], ["W", 0.8195, 0.9848, 0.0623], ["S", 0.4857, 0.6518, 0.9982], ["S", 0.4865, 0.6526, 0.126], ["W", 0.6527, 0.1526, 0.0625], ["S", 0.3197, 0.819, 0.9981], ["S", 0.3187, 0.8187, 0.1255], ["W", 0.8189, 0.4857, 0.062], ["S", 0.4869, 0.1532, 0.9987], ["S", 0.4854, 0.1519, 0.126], ["W", 0.9847, 0.8175, 0.0618], ["S", 0.6519, 0.485, 0.9984], ["S", 0.6531, 0.4863, 0.1262], ["W", 0.9856, 0.3187, 0.0623], ["S", 0.6532, 0.9854, 0.9991], ["S", 0.6525, 0.9852, 0.1259], ["Si", 0.493, 0.3417, 0.8556], ["Be", 0.6834, 0.9556, 0.6918], ["Be", 0.284, 0.1799, 0.2648], ["Be", 0.5135, 0.7618, 0.7643], ["Be", 0.8395, 0.4279, 0.7253], ["O", 0.2456, 0.3799, 0.5919], ["O", 0.3148, 0.9495, 0.5316], ["Be", 0.4906, 0.0075, 0.7475], ["Be", 0.3257, 0.5758, 0.3519], ["O", 0.8497, 0.0319, 0.6939], ["Be", 0.8498, 0.0869, 0.6377], ["O", 0.9677, 0.2322, 0.6135], ["Be", 0.8834, 0.942, 0.2951], ["Be", 0.2125, 0.0588, 0.4248], ["Be", 0.1028, 0.1181, 0.7233], ["Be", 0.3831, 0.0003, 0.5938], ["Be", 0.9472, 0.8631, 0.7422], ["O", 0.5778, 0.1637, 0.7806], ["O", 0.8631, 0.2957, 0.7322], ["O", 0.7243, 0.6714, 0.4874], ["O", 0.5418, 0.1515, 0.6038], ["Si", 0.3071, 0.7828, 0.7722], ["Be", 0.4118, 0.7481, 0.427], ["Be", 0.0945, 0.1323, 0.3451], ["O", 0.5369, 0.2922, 0.6976], ["Be", 0.0555, 0.8979, 0.2766], ["Be", 0.7787, 0.7018, 0.4293], ["Si", 0.841, 0.3977, 0.3833], ["O", 0.2412, 0.6385, 0.6457], ["O", 0.0286, 0.8234, 0.5171], ["O", 0.0827, 0.0366, 0.5819], ["Be", 0.39, 0.7472, 0.6301], ["Si", 0.9213, 0.6745, 0.6678], ["O", 0.2863, 0.4371, 0.3813], ["Si", 0.02, 0.325, 0.751], ["O", 0.7609, 0.0694, 0.7896], ["O", 0.1306, 0.3987, 0.6938], ["Be", 0.0663, 0.5626, 0.823], ["O", 0.7376, 0.0669, 0.4564], ["Be", 0.5351, 0.5329, 0.7649], ["Be", 0.5381, 0.131, 0.8429], ["O", 0.6594, 0.6405, 0.3829], ["O", 0.8398, 0.2818, 0.3447], ["Si", 0.127, 0.3039, 0.6384], ["O", 0.862, 0.6845, 0.6086], ["O", 0.7262, 0.4431, 0.3666], ["Be", 0.8659, 0.0382, 0.7595], ["O", 0.8722, 0.9435, 0.5102], ["O", 0.5177, 0.5346, 0.7014], ["Be", 0.9818, 0.7043, 0.4681], ["Be", 0.5006, 0.2854, 0.4862], ["O", 0.7202, 0.8788, 0.8679], ["O", 0.3568, 0.2576, 0.5199], ["O", 0.9312, 0.7545, 0.417], ["O", 0.8599, 0.7233, 0.7159], ["O", 0.6038, 0.807, 0.5287], ["Si", 0.1232, 0.5938, 0.4148], ["Si", 0.7396, 0.7833, 0.8237], ["O", 0.7501, 0.4453, 0.7715], ["O", 0.888, 0.0931, 0.2913], ["O", 0.9015, 0.569, 0.5113], ["O", 0.0985, 0.7775, 0.668], ["Be", 0.5368, 0.4385, 0.2731], ["Be", 0.9345, 0.299, 0.5583], ["Si", 0.6008, 0.7372, 0.3475], ["Be", 0.7618, 0.7248, 0.2614], ["O", 0.782, 0.2815, 0.5427], ["O", 0.9033, 0.52, 0.6766], ["O", 0.4047, 0.4071, 0.8837], ["O", 0.275, 0.67, 0.3836], ["O", 0.5806, 0.6757, 0.796], ["O", 0.0139, 0.968, 0.3392], ["O", 0.1013, 0.9787, 0.7256], ["Be", 0.7862, 0.4114, 0.5043], ["Be", 0.6131, 0.5149, 0.5037], ["O", 0.1999, 0.0207, 0.2489], ["O", 0.4547, 0.6438, 0.3181], ["Si", 0.032, 0.974, 0.5236], ["O", 0.6985, 0.998, 0.6145], ["Be", 0.7274, 0.0221, 0.8512], ["O", 0.2226, 0.2244, 0.3095], ["O", 0.9319, 0.5281, 0.8529], ["O", 0.7979, 0.6752, 0.8369], ["O", 0.3193, 0.9129, 0.7331], ["O", 0.0264, 0.2037, 0.3781], ["Be", 0.1311, 0.3362, 0.4088], ["O", 0.2581, 0.9524, 0.4266], ["Be", 0.6405, 0.2633, 0.5626], ["O", 0.4377, 0.178, 0.8647], ["Be", 0.0852, 0.3688, 0.494], ["O", 0.5789, 0.8243, 0.3965], ["O", 0.4347, 0.8979, 0.6148], ["O", 0.5977, 0.8055, 0.7105], ["Si", 0.3814, 0.373, 0.5672], ["Be", 0.0059, 0.832, 0.3644], ["Be", 0.2364, 0.5658, 0.698], ["O", 0.1215, 0.0683, 0.4731], ["O", 0.4328, 0.2941, 0.2416], ["Be", 0.9429, 0.6811, 0.5606], ["O", 0.4828, 0.3973, 0.3358], ["Be", 0.4845, 0.655, 0.5179], ["O", 0.2112, 0.3476, 0.4733], ["O", 0.2872, 0.2107, 0.4081], ["Be", 0.7148, 0.1542, 0.7531], ["Be", 0.5958, 0.851, 0.5881], ["Be", 0.5105, 0.4064, 0.6749], ["O", 0.1269, 0.6859, 0.4682], ["O", 0.3967, 0.6274, 0.466], ["O", 0.5407, 0.4237, 0.4444], ["O", 0.3287, 0.6558, 0.7442], ["O", 0.5028, 0.7066, 0.6193], ["Be", 0.5516, 0.6777, 0.6748], ["O", 0.0794, 0.4396, 0.7969], ["O", 0.5057, 0.1534, 0.4706], ["Be", 0.4584, 0.2001, 0.6461], ["O", 0.0822, 0.4384, 0.4347], ["O", 0.4908, 0.5226, 0.5388], ["O", 0.0669, 0.7881, 0.3169], ["Be", 0.2466, 0.2294, 0.4712], ["O", 0.9471, 0.2193, 0.5029], ["Si", 0.3849, 0.9933, 0.4689], ["Be", 0.1798, 0.0799, 0.63], ["O", 0.7251, 0.8222, 0.3057], ["O", 0.6601, 0.4205, 0.8731], ["Be", 0.8608, 0.0682, 0.4853], ["O", 0.9117, 0.8522, 0.2491], ["O", 0.3002, 0.0483, 0.6418], ["O", 0.6151, 0.0678, 0.8752], ["O", 0.4523, 0.8946, 0.454], ["Si", 0.5981, 0.4651, 0.3827], ["Be", 0.7995, 0.2206, 0.4808], ["Be", 0.5791, 0.0373, 0.6353], ["O", 0.8048, 0.3476, 0.4467], ["O", 0.8643, 0.9012, 0.783], ["Be", 0.6065, 0.9457, 0.4368], ["Be", 0.1471, 0.6963, 0.6312], ["Be", 0.204, 0.9274, 0.6972], ["Be", 0.3225, 0.3133, 0.3573], ["Be", 0.7331, 0.8012, 0.5137], ["O", 0.1058, 0.6954, 0.5713], ["O", 0.4488, 0.3372, 0.6185], ["O", 0.1761, 0.7154, 0.8111], ["O", 0.8848, 0.1675, 0.8842], ["Be", 0.1717, 0.815, 0.5284], ["O", 0.1629, 0.1913, 0.667], ["Be", 0.0516, 0.5725, 0.5277], ["O", 0.6607, 0.5725, 0.2576], ["O", 0.61, 0.0514, 0.7006], ["O", 0.4973, 0.3844, 0.7904], ["O", 0.0629, 0.4471, 0.5421], ["O", 0.0353, 0.1855, 0.7614], ["Si", 0.7918, 0.5228, 0.8334], ["Be", 0.582, 0.3102, 0.7581], ["O", 0.9892, 0.5529, 0.3754], ["Be", 0.9113, 0.1962, 0.3406], ["Be", 0.3264, 0.4793, 0.4443], ["O", 0.4734, 0.8755, 0.79], ["O", 0.6344, 0.3845, 0.5267], ["H", 0.8298, 0.095, 0.2626], ["H", 0.4652, 0.2772, 0.2075], ["H", 0.2064, 0.9974, 0.2115], ["H", 0.0425, 0.6915, 0.3137], ["H", 0.8885, 0.2551, 0.8748], ["H", 0.5832, 0.0371, 0.9116], ["H", 0.9699, 0.1756, 0.8692], ["H", 0.3696, 0.3767, 0.9201]]}, "structure_after_r2scan": {"lattice_angstrom": [[10.97, 0.0, 0.0], [-5.485, 9.5, 0.0], [0.0, 0.0, 24.541]], "sites_fractional": [["W", 0.0877, 0.5751, 0.0626], ["S", 0.7554, 0.2419, 0.999], ["S", 0.7555, 0.2417, 0.127], ["W", 0.2545, 0.908, 0.0626], ["S", 0.9209, 0.5746, 0.9984], ["S", 0.9216, 0.5752, 0.1268], ["W", 0.0867, 0.0735, 0.063], ["S", 0.7541, 0.7415, 0.9985], ["S", 0.7542, 0.7412, 0.1266], ["W", 0.2549, 0.4092, 0.0629], ["S", 0.9209, 0.0737, 0.9991], ["S", 0.9211, 0.0745, 0.1272], ["W", 0.421, 0.7416, 0.0631], ["S", 0.0879, 0.4081, 0.9987], ["S", 0.0881, 0.4087, 0.1267], ["W", 0.4215, 0.2414, 0.0628], ["S", 0.0874, 0.9076, 0.9986], ["S", 0.0871, 0.9066, 0.1264], ["W", 0.5876, 0.5754, 0.0627], ["S", 0.2536, 0.2406, 0.9995], ["S", 0.2536, 0.2412, 0.1265], ["W", 0.7548, 0.908, 0.0629], ["S", 0.4214, 0.5761, 0.9989], ["S", 0.4214, 0.5751, 0.1271], ["W", 0.5883, 0.0752, 0.0631], ["S", 0.2549, 0.7416, 0.9987], ["S", 0.2541, 0.7416, 0.1268], ["W", 0.7556, 0.4084, 0.0629], ["S", 0.4217, 0.0749, 0.9989], ["S", 0.421, 0.0747, 0.1269], ["W", 0.9205, 0.7407, 0.0626], ["S", 0.5884, 0.4083, 0.9994], ["S", 0.5893, 0.4093, 0.1261], ["W", 0.9217, 0.2411, 0.0628], ["S", 0.588, 0.9082, 0.9992], ["S", 0.5882, 0.9083, 0.127], ["Si", 0.509, 0.3566, 0.8587], ["Be", 0.6996, 0.9732, 0.6923], ["Be", 0.2915, 0.1966, 0.2631], ["Be", 0.5318, 0.7814, 0.766], ["Be", 0.8551, 0.4462, 0.7266], ["O", 0.2597, 0.3969, 0.5918], ["O", 0.3291, 0.9665, 0.5318], ["Be", 0.5068, 0.0257, 0.748], ["Be", 0.3364, 0.5903, 0.3509], ["O", 0.8663, 0.0511, 0.6942], ["Be", 0.8656, 0.1038, 0.6378], ["O", 0.982, 0.2497, 0.6134], ["Be", 0.8923, 0.9564, 0.2932], ["Be", 0.2284, 0.0774, 0.4249], ["Be", 0.1186, 0.1362, 0.7236], ["Be", 0.3966, 0.0172, 0.5943], ["Be", 0.9627, 0.8805, 0.7423], ["O", 0.5942, 0.1808, 0.7816], ["O", 0.8793, 0.3146, 0.7335], ["O", 0.7381, 0.6891, 0.4863], ["O", 0.5566, 0.1693, 0.6043], ["Si", 0.3227, 0.8009, 0.7722], ["Be", 0.4254, 0.7648, 0.4261], ["Be", 0.0983, 0.1445, 0.3427], ["O", 0.5459, 0.3067, 0.6994], ["Be", 0.0648, 0.9099, 0.2711], ["Be", 0.7914, 0.7192, 0.4279], ["Si", 0.8538, 0.4153, 0.3824], ["O", 0.2543, 0.654, 0.6452], ["O", 0.0421, 0.8406, 0.5164], ["O", 0.094, 0.052, 0.5822], ["Be", 0.4042, 0.7637, 0.6305], ["Si", 0.936, 0.6913, 0.668], ["O", 0.2973, 0.4519, 0.3807], ["Si", 0.0363, 0.343, 0.7516], ["O", 0.7782, 0.0878, 0.7905], ["O", 0.1452, 0.4159, 0.6938], ["Be", 0.0828, 0.5805, 0.823], ["O", 0.7518, 0.0836, 0.4549], ["Be", 0.549, 0.5495, 0.7674], ["Be", 0.5562, 0.1461, 0.8441], ["O", 0.6716, 0.6566, 0.3815], ["O", 0.8524, 0.2992, 0.3438], ["Si", 0.1412, 0.3217, 0.6385], ["O", 0.8762, 0.6997, 0.6085], ["O", 0.7389, 0.4604, 0.3657], ["Be", 0.8822, 0.0562, 0.7601], ["O", 0.8862, 0.9608, 0.5089], ["O", 0.5311, 0.5512, 0.7038], ["Be", 0.996, 0.7222, 0.4669], ["Be", 0.5153, 0.3027, 0.486], ["O", 0.7408, 0.8987, 0.869], ["O", 0.3717, 0.275, 0.5206], ["O", 0.9439, 0.7699, 0.4154], ["O", 0.8751, 0.741, 0.7159], ["O", 0.6179, 0.8226, 0.5294], ["Si", 0.1366, 0.6104, 0.4141], ["Si", 0.7578, 0.8018, 0.8247], ["O", 0.7633, 0.4624, 0.7721], ["O", 0.9037, 0.1113, 0.2902], ["O", 0.9156, 0.5861, 0.5105], ["O", 0.1135, 0.7946, 0.6676], ["Be", 0.5448, 0.4557, 0.2728], ["Be", 0.948, 0.3156, 0.5581], ["Si", 0.6118, 0.7522, 0.3461], ["Be", 0.7698, 0.7405, 0.2588], ["O", 0.7955, 0.2975, 0.5421], ["O", 0.9191, 0.5372, 0.6775], ["O", 0.4153, 0.4095, 0.8915], ["O", 0.2886, 0.6865, 0.3828], ["O", 0.5969, 0.6938, 0.7981], ["O", 0.0196, 0.9811, 0.3383], ["O", 0.1163, 0.9963, 0.7251], ["Be", 0.8001, 0.4287, 0.5038], ["Be", 0.6274, 0.5325, 0.5033], ["O", 0.2102, 0.0376, 0.2463], ["O", 0.4655, 0.657, 0.3173], ["Si", 0.0457, 0.9913, 0.5233], ["O", 0.7132, 0.0137, 0.615], ["Be", 0.7474, 0.0414, 0.8524], ["O", 0.2312, 0.2368, 0.3099], ["O", 0.947, 0.5428, 0.8523], ["O", 0.8173, 0.6944, 0.8368], ["O", 0.3356, 0.9314, 0.733], ["O", 0.0358, 0.2177, 0.3782], ["Be", 0.1427, 0.351, 0.4081], ["O", 0.273, 0.9703, 0.4268], ["Be", 0.6544, 0.28, 0.5626], ["O", 0.4572, 0.1933, 0.8665], ["Be", 0.0992, 0.3858, 0.4936], ["O", 0.5911, 0.8405, 0.3951], ["O", 0.4475, 0.9145, 0.6156], ["O", 0.6163, 0.8242, 0.7123], ["Si", 0.3965, 0.3913, 0.5677], ["Be", 0.0154, 0.8465, 0.3618], ["Be", 0.2501, 0.5831, 0.6981], ["O", 0.1364, 0.0864, 0.4732], ["O", 0.4368, 0.3157, 0.2405], ["Be", 0.9564, 0.6974, 0.5602], ["O", 0.4935, 0.4118, 0.3355], ["Be", 0.4989, 0.6716, 0.5171], ["O", 0.2255, 0.3648, 0.4734], ["O", 0.3052, 0.2296, 0.4091], ["Be", 0.7316, 0.1727, 0.7545], ["Be", 0.6124, 0.8658, 0.589], ["Be", 0.5219, 0.4227, 0.6768], ["O", 0.1406, 0.7024, 0.4674], ["O", 0.4114, 0.6441, 0.4651], ["O", 0.5554, 0.4409, 0.4441], ["O", 0.3439, 0.6748, 0.7436], ["O", 0.5188, 0.7242, 0.6213], ["Be", 0.5677, 0.6952, 0.6769], ["O", 0.0991, 0.4592, 0.7968], ["O", 0.5211, 0.1705, 0.471], ["Be", 0.4721, 0.2181, 0.6465], ["O", 0.0963, 0.4552, 0.434], ["O", 0.5052, 0.5401, 0.5386], ["O", 0.0752, 0.8027, 0.3133], ["Be", 0.2624, 0.2475, 0.4715], ["O", 0.9609, 0.2361, 0.5021], ["Si", 0.3997, 0.0104, 0.4692], ["Be", 0.192, 0.0955, 0.6303], ["O", 0.7341, 0.8388, 0.3038], ["O", 0.6766, 0.4424, 0.8746], ["Be", 0.8755, 0.0855, 0.4837], ["O", 0.9197, 0.8678, 0.2465], ["O", 0.3141, 0.0662, 0.6412], ["O", 0.6341, 0.0838, 0.8764], ["O", 0.4664, 0.9113, 0.4536], ["Si", 0.6101, 0.4809, 0.382], ["Be", 0.8128, 0.2373, 0.4796], ["Be", 0.5929, 0.0532, 0.6359], ["O", 0.8184, 0.3652, 0.446], ["O", 0.8806, 0.9192, 0.7831], ["Be", 0.6198, 0.9627, 0.4353], ["Be", 0.1617, 0.7131, 0.6306], ["Be", 0.2187, 0.9441, 0.6976], ["Be", 0.3332, 0.3266, 0.3572], ["Be", 0.7474, 0.8185, 0.5132], ["O", 0.1197, 0.7126, 0.5708], ["O", 0.4645, 0.3571, 0.6193], ["O", 0.1907, 0.734, 0.8107], ["O", 0.91, 0.1907, 0.8846], ["Be", 0.1853, 0.8333, 0.5286], ["O", 0.1768, 0.2087, 0.6669], ["Be", 0.0659, 0.5899, 0.5268], ["O", 0.6704, 0.588, 0.2569], ["O", 0.6259, 0.0693, 0.701], ["O", 0.5116, 0.4018, 0.7937], ["O", 0.0765, 0.4642, 0.5417], ["O", 0.0521, 0.2038, 0.7619], ["Si", 0.8076, 0.5404, 0.8339], ["Be", 0.5949, 0.3265, 0.7598], ["O", 0.0028, 0.5695, 0.3747], ["Be", 0.9218, 0.2119, 0.34], ["Be", 0.3396, 0.4956, 0.4436], ["O", 0.4886, 0.8935, 0.7908], ["O", 0.6491, 0.4021, 0.5268], ["H", 0.8604, 0.1238, 0.2582], ["H", 0.4674, 0.3129, 0.2039], ["H", 0.2442, 0.0122, 0.2146], ["H", 0.0516, 0.7062, 0.3099], ["H", 0.9127, 0.2789, 0.877], ["H", 0.5963, 0.0461, 0.9117], ["H", 0.9935, 0.2001, 0.8673], ["H", 0.3427, 0.34, 0.9146]]}, "definitions": "The barrier for holes is the channel's valence edge less the insulator's, and that for electrons is the insulator's conduction edge less the channel's. By our own rule, the glass's valence edge passes over one filled level for every 20 anions, which in oxides usually puts it 0.2 to 0.7 eV under the highest, and with nitrogen can put it further. Its conduction edge passes over up to as many empty levels that are spread over fewer than ten atoms.", "run_times": ["r²SCAN and HSE06 on the channel in our DFT code, 2 runs (3 to 12 atoms): 22 to 28 s each on 16 vCPUs (AMD EPYC, Intel Xeon).", "melt, quench and vibrations of the glass with PET-MAD, 6 runs (143 atoms): 2,353 to 3,556 s each on 4 vCPUs (AMD EPYC).", "r²SCAN relaxation of the glass in our DFT code, 6 runs (143 atoms): 131 to 321 s each on 16 vCPUs (AMD EPYC, Intel Xeon).", "levels of the glass in our DFT code, once with HSE06 and twice with dielectric-dependent PBE0, 6 runs (143 atoms): 154 to 404 s each on 16 vCPUs (AMD EPYC, Intel Xeon).", "melt and quench of the film with PET-MAD, 16 runs (166 atoms): 2,643 to 6,066 s each on 4 vCPUs (AMD EPYC).", "relaxation of the sheet on the film with PET-MAD and D3, 16 runs (202 atoms): 219 to 972 s each on 4 vCPUs (AMD EPYC, Intel Xeon).", "r²SCAN+rVV10 relaxation of the stack in our DFT code, 16 runs (202 atoms): 45 to 207 s each on 16 vCPUs (AMD EPYC, Intel Xeon)."]}